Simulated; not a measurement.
{"material": "Sb(0001) on MoSi₂(001) (molybdenum disilicide structure)", "family": "metal films on silicides and a germanide", "design": {"metal": "Sb(0001)", "substrate": "MoSi2(001)"}, "interface": "Sb(0001) on MoSi₂(001) (molybdenum disilicide structure)", "metal_structure": "α-arsenic", "model": "A clean film on a clean face, at 0 K. It is strained to a common cell with at least six of its atoms to a layer, and never to a smaller one or a multiple of that, even where the two lattices match, so it usually meets the face at many different sites. The work of adhesion is the work to part them, or twice the metal's surface energy if that is less. The contact angle follows from it by the Young–Dupré equation.", "method": "r²SCAN+rVV10 with PAW at 450 eV, in the DFT code. The learned potential PET-MAD searched for the face's reconstruction and the film's placing, and DFT relaxed the lowest that it found, with the ceramic's lower half held and the film's outer layers rigid. There is no dipole correction. Each material's crystal and surface energy, and an insulator's band edges, were calculated once beforehand, and aren't among this design's timed runs.", "check_against_measurements": {"summary": "No measurement of wetting was found for these crystals, so the values are unchecked. On insulating oxides and halides, the same method's changes were 0.73 J/m² off, against 0.84 for predicting none.", "properties": {}}, "work_of_adhesion_J_per_m2": 0.6, "work_to_part_J_per_m2": 1.01, "work_to_part_before_sides_relax_J_per_m2": 1.12, "work_to_part_by_PET_MAD_J_per_m2": 0.47, "given_back_as_sides_relax_J_per_m2": {"film": 0.07, "ceramic": 0.04}, "contact_angle_degrees": 0, "metal_surface_energy_J_per_m2": 0.3, "ceramic_surface_energy_mean_of_both_faces_J_per_m2": 2.74, "first_layer_above_highest_ceramic_atom_angstrom": 2.32, "first_layer_to_nearest_ceramic_atom": {"Sb–Si": {"least_angstrom": 2.67, "mean_angstrom": 2.72, "film_atoms": 7, "film_atoms_near_the_least": 7, "near_means_within_angstrom": 0.35}, "Sb–Mo": {"least_angstrom": 3.79, "mean_angstrom": 3.88, "film_atoms": 7, "film_atoms_near_the_least": 7, "near_means_within_angstrom": 0.35}}, "in_the_top_angstrom_of_a_cell_of_the_bare_face": "1 Si", "area_angstrom2": 112.4, "film_principal_strains": [0.0446, -0.0523], "angle_as_laid_between_film_shortest_in_plane_bond_and_face_shortest_repeat_degrees": 12.5, "k_mesh": [6, 1, 1], "crystals": ["MoSi₂ is indexed in I4/mmm, with a = 3.197 Å, c = 7.811 Å, as DFT relaxed it. It started from the Crystallography Open Database's entry 1010282, which PET-MAD relaxed first.", "Sb is indexed in R-3m, with a = 4.328 Å, c = 11.344 Å, as DFT relaxed it. It started from the Crystallography Open Database's entry 9009655, which PET-MAD relaxed first."], "structure_relaxed_by_PET_MAD": {"cell_angstrom": [[3.197, 3.197, 0.0], [-15.984, 19.18, 0.0], [0.0, 0.0, 32.8]], "elements": ["Si", "Si", "Si", "Si", "Si", "Si", "Si", "Si", "Si", "Si", "Si", "Mo", "Mo", "Mo", "Mo", "Mo", "Mo", "Mo", "Mo", "Mo", "Mo", "Mo", "Si", "Si", "Si", "Si", "Si", "Si", "Si", "Si", "Si", "Si", "Si", "Si", "Si", "Si", "Si", "Si", "Si", "Si", "Si", "Si", "Si", "Si", "Mo", "Mo", "Mo", "Mo", "Mo", "Mo", "Mo", "Mo", "Mo", "Mo", "Mo", "Si", "Si", "Si", "Si", "Si", "Si", "Si", "Si", "Si", "Si", "Si", "Si", "Si", "Si", "Si", "Si", "Si", "Si", "Si", "Si", "Si", "Si", "Mo", "Mo", "Mo", "Mo", "Mo", "Mo", "Mo", "Mo", "Mo", "Mo", "Mo", "Si", "Si", "Si", "Si", "Si", "Si", "Si", "Si", "Si", "Si", "Si", "Sb", "Sb", "Sb", "Sb", "Sb", "Sb", "Sb", "Sb", "Sb", "Sb", "Sb", "Sb", "Sb", "Sb", "Sb", "Sb", "Sb", "Sb", "Sb", "Sb", "Sb", "Sb", "Sb", "Sb", "Sb", "Sb", "Sb", "Sb", "Sb", "Sb", "Sb", "Sb", "Sb", "Sb", "Sb", "Sb", "Sb", "Sb", "Sb", "Sb", "Sb", "Sb"], "positions_angstrom": [[-11.188, 17.582, 5.5], [-14.385, 17.582, 5.5], [-7.992, 14.386, 5.5], [-11.188, 14.386, 5.5], [-4.795, 11.189, 5.5], [-7.992, 11.189, 5.5], [-1.598, 7.992, 5.5], [-4.795, 7.992, 5.5], [1.598, 1.599, 5.5], [1.598, 4.795, 5.5], [-1.598, 4.795, 5.5], [-12.787, 15.984, 6.724], [-12.787, 19.181, 6.724], [-9.59, 12.787, 6.724], [-9.59, 15.984, 6.724], [-6.393, 9.59, 6.724], [-6.393, 12.787, 6.724], [-3.197, 6.394, 6.724], [-3.197, 9.59, 6.724], [0.0, 0.0, 6.724], [0.0, 3.197, 6.724], [0.0, 6.394, 6.724], [-11.188, 17.582, 8.0], [-14.385, 17.582, 8.0], [-7.992, 14.386, 8.0], [-11.188, 14.386, 8.0], [-4.795, 11.189, 8.0], [-7.992, 11.189, 8.0], [-1.598, 7.992, 8.0], [-4.795, 7.992, 8.0], [1.599, 1.599, 8.0], [1.599, 4.795, 8.0], [-1.598, 4.795, 8.0], [-12.787, 15.984, 9.302], [-12.787, 19.18, 9.302], [-9.59, 12.787, 9.302], [-9.59, 15.984, 9.302], [-6.393, 9.59, 9.302], [-6.393, 12.787, 9.302], [-3.196, 6.394, 9.302], [-3.196, 9.59, 9.302], [0.0, 0.0, 9.302], [0.0, 3.197, 9.302], [0.0, 6.394, 9.302], [-11.188, 17.582, 10.603], [-14.385, 17.582, 10.603], [-7.992, 14.385, 10.603], [-11.188, 14.385, 10.603], [-4.795, 11.189, 10.603], [-7.992, 11.189, 10.603], [-1.598, 7.992, 10.603], [-4.795, 7.992, 10.603], [1.598, 1.598, 10.603], [1.598, 4.795, 10.603], [-1.598, 4.795, 10.603], [-12.793, 15.981, 11.887], [-12.782, 19.186, 11.89], [-9.593, 12.784, 11.889], [-9.596, 15.974, 11.892], [-6.387, 9.595, 11.887], [-6.39, 12.793, 11.885], [-3.205, 6.387, 11.888], [-3.2, 9.59, 11.887], [0.011, 0.009, 11.892], [0.003, 3.203, 11.888], [-0.004, 6.39, 11.888], [-11.196, 17.57, 13.188], [-14.374, 17.596, 13.203], [-7.999, 14.378, 13.204], [-11.204, 14.364, 13.192], [-4.781, 11.201, 13.187], [-7.979, 11.199, 13.178], [-1.617, 7.974, 13.184], [-4.8, 7.989, 13.197], [1.621, 1.62, 13.191], [1.61, 4.808, 13.193], [-1.61, 4.789, 13.193], [-12.797, 15.961, 14.453], [-12.776, 19.205, 14.47], [-9.602, 12.776, 14.471], [-9.611, 15.956, 14.482], [-6.382, 9.613, 14.46], [-6.368, 12.796, 14.447], [-3.219, 6.366, 14.463], [-3.207, 9.585, 14.461], [-15.954, 19.208, 14.478], [0.017, 3.214, 14.46], [-0.022, 6.389, 14.463], [-11.21, 17.564, 15.698], [-14.353, 17.578, 15.753], [-7.977, 14.352, 15.754], [-11.212, 14.364, 15.732], [-4.78, 11.197, 15.728], [-7.975, 11.21, 15.687], [-1.637, 7.973, 15.713], [-4.805, 7.977, 15.722], [1.621, 1.637, 15.728], [1.614, 4.829, 15.708], [-1.601, 4.79, 15.734], [-14.531, 25.78, 18.072], [-10.455, 24.805, 18.263], [-25.558, 39.966, 18.051], [-19.552, 30.813, 18.125], [-15.384, 29.947, 18.266], [-24.518, 35.902, 18.273], [-20.499, 35.057, 18.066], [-12.259, 26.476, 19.729], [-11.154, 22.506, 19.798], [-26.235, 37.668, 19.711], [-17.051, 31.752, 19.773], [-16.212, 27.463, 19.752], [-22.229, 36.598, 19.825], [-21.307, 32.52, 19.658], [-13.928, 28.416, 22.009], [-13.015, 24.306, 22.009], [-12.102, 20.196, 22.009], [-18.952, 33.439, 22.009], [-18.038, 29.329, 22.009], [-23.975, 38.463, 22.009], [-23.062, 34.352, 22.009], [-14.69, 25.98, 23.519], [-10.58, 25.067, 23.519], [-25.65, 40.137, 23.519], [-19.713, 31.004, 23.519], [-15.603, 30.09, 23.519], [-24.736, 36.027, 23.519], [-20.626, 35.114, 23.519], [-12.254, 26.741, 25.79], [-11.341, 22.631, 25.79], [-26.411, 37.702, 25.79], [-17.277, 31.765, 25.79], [-16.364, 27.655, 25.79], [-22.301, 36.788, 25.79], [-21.388, 32.678, 25.79], [-13.928, 28.416, 27.3], [-13.015, 24.306, 27.3], [-12.102, 20.196, 27.3], [-18.952, 33.439, 27.3], [-18.038, 29.329, 27.3], [-23.975, 38.463, 27.3], [-23.062, 34.352, 27.3]]}, "structure_relaxed_by_DFT": {"cell_angstrom": [[3.197, 3.197, 0.0], [-15.984, 19.18, 0.0], [0.0, 0.0, 32.8]], "elements": ["Si", "Si", "Si", "Si", "Si", "Si", "Si", "Si", "Si", "Si", "Si", "Mo", "Mo", "Mo", "Mo", "Mo", "Mo", "Mo", "Mo", "Mo", "Mo", "Mo", "Si", "Si", "Si", "Si", "Si", "Si", "Si", "Si", "Si", "Si", "Si", "Si", "Si", "Si", "Si", "Si", "Si", "Si", "Si", "Si", "Si", "Si", "Mo", "Mo", "Mo", "Mo", "Mo", "Mo", "Mo", "Mo", "Mo", "Mo", "Mo", "Si", "Si", "Si", "Si", "Si", "Si", "Si", "Si", "Si", "Si", "Si", "Si", "Si", "Si", "Si", "Si", "Si", "Si", "Si", "Si", "Si", "Si", "Mo", "Mo", "Mo", "Mo", "Mo", "Mo", "Mo", "Mo", "Mo", "Mo", "Mo", "Si", "Si", "Si", "Si", "Si", "Si", "Si", "Si", "Si", "Si", "Si", "Sb", "Sb", "Sb", "Sb", "Sb", "Sb", "Sb", "Sb", "Sb", "Sb", "Sb", "Sb", "Sb", "Sb", "Sb", "Sb", "Sb", "Sb", "Sb", "Sb", "Sb", "Sb", "Sb", "Sb", "Sb", "Sb", "Sb", "Sb", "Sb", "Sb", "Sb", "Sb", "Sb", "Sb", "Sb", "Sb", "Sb", "Sb", "Sb", "Sb", "Sb", "Sb"], "positions_angstrom": [[-11.188, 17.582, 5.5], [-14.385, 17.582, 5.5], [-7.992, 14.386, 5.5], [-11.188, 14.386, 5.5], [-4.795, 11.189, 5.5], [-7.992, 11.189, 5.5], [-1.598, 7.992, 5.5], [-4.795, 7.992, 5.5], [1.598, 1.599, 5.5], [1.598, 4.795, 5.5], [-1.598, 4.795, 5.5], [-12.787, 15.984, 6.724], [-12.787, 19.181, 6.724], [-9.59, 12.787, 6.724], [-9.59, 15.984, 6.724], [-6.393, 9.59, 6.724], [-6.393, 12.787, 6.724], [-3.197, 6.394, 6.724], [-3.197, 9.59, 6.724], [0.0, 0.0, 6.724], [0.0, 3.197, 6.724], [0.0, 6.394, 6.724], [-11.188, 17.582, 8.0], [-14.385, 17.582, 8.0], [-7.992, 14.386, 8.0], [-11.188, 14.386, 8.0], [-4.795, 11.189, 8.0], [-7.992, 11.189, 8.0], [-1.598, 7.992, 8.0], [-4.795, 7.992, 8.0], [1.599, 1.599, 8.0], [1.599, 4.795, 8.0], [-1.598, 4.795, 8.0], [-12.787, 15.984, 9.302], [-12.787, 19.18, 9.302], [-9.59, 12.787, 9.302], [-9.59, 15.984, 9.302], [-6.393, 9.59, 9.302], [-6.393, 12.787, 9.302], [-3.196, 6.394, 9.302], [-3.196, 9.59, 9.302], [0.0, 0.0, 9.302], [0.0, 3.197, 9.302], [0.0, 6.394, 9.302], [-11.188, 17.582, 10.603], [-14.385, 17.582, 10.603], [-7.992, 14.385, 10.603], [-11.188, 14.385, 10.603], [-4.795, 11.189, 10.603], [-7.992, 11.189, 10.603], [-1.598, 7.992, 10.603], [-4.795, 7.992, 10.603], [1.598, 1.598, 10.603], [1.598, 4.795, 10.603], [-1.598, 4.795, 10.603], [-12.791, 15.982, 11.906], [-12.789, 19.179, 11.907], [-9.586, 12.792, 11.907], [-9.589, 15.984, 11.908], [-6.393, 9.588, 11.906], [-6.391, 12.794, 11.905], [-3.202, 6.394, 11.906], [-3.201, 9.586, 11.908], [0.002, 0.004, 11.91], [0.006, 3.203, 11.907], [0.004, 6.396, 11.905], [-11.198, 17.573, 13.216], [-14.391, 17.584, 13.226], [-7.986, 14.395, 13.234], [-11.192, 14.381, 13.216], [-4.793, 11.189, 13.211], [-7.979, 11.203, 13.21], [-1.613, 7.983, 13.212], [-4.81, 7.985, 13.236], [1.61, 1.611, 13.218], [1.612, 4.811, 13.226], [-1.598, 4.802, 13.212], [-12.795, 15.96, 14.486], [-12.803, 19.191, 14.49], [-9.587, 12.808, 14.494], [-9.594, 15.984, 14.483], [-6.402, 9.6, 14.481], [-6.36, 12.795, 14.477], [-3.205, 6.375, 14.475], [-3.22, 9.578, 14.499], [-15.968, 19.19, 14.482], [0.026, 3.22, 14.495], [-0.01, 6.414, 14.479], [-11.229, 17.582, 15.743], [-14.368, 17.549, 15.79], [-7.948, 14.384, 15.807], [-11.18, 14.394, 15.769], [-4.792, 11.174, 15.751], [-7.994, 11.24, 15.737], [-1.625, 7.998, 15.752], [-4.822, 7.962, 15.806], [1.592, 1.614, 15.766], [1.614, 4.849, 15.771], [-1.572, 4.795, 15.758], [-14.526, 25.719, 18.071], [-10.397, 24.85, 18.183], [-25.521, 39.953, 18.077], [-19.447, 30.797, 18.075], [-15.466, 29.9, 18.19], [-24.532, 35.821, 18.199], [-20.461, 35.017, 18.09], [-12.213, 26.502, 19.717], [-11.07, 22.55, 19.809], [-26.26, 37.588, 19.688], [-17.052, 31.743, 19.776], [-16.272, 27.378, 19.744], [-22.248, 36.512, 19.836], [-21.189, 32.561, 19.653], [-13.936, 28.417, 21.961], [-13.023, 24.307, 21.961], [-12.11, 20.197, 21.961], [-18.96, 33.44, 21.961], [-18.046, 29.33, 21.961], [-23.983, 38.464, 21.961], [-23.07, 34.354, 21.961], [-14.697, 25.981, 23.471], [-10.587, 25.068, 23.471], [-25.658, 40.138, 23.471], [-19.721, 31.005, 23.471], [-15.611, 30.091, 23.471], [-24.744, 36.028, 23.471], [-20.634, 35.115, 23.471], [-12.262, 26.742, 25.742], [-11.348, 22.632, 25.742], [-26.419, 37.703, 25.742], [-17.285, 31.766, 25.742], [-16.372, 27.656, 25.742], [-22.309, 36.789, 25.742], [-21.395, 32.679, 25.742], [-13.936, 28.417, 27.253], [-13.023, 24.307, 27.253], [-12.11, 20.197, 27.253], [-18.96, 33.44, 27.253], [-18.046, 29.33, 27.253], [-23.983, 38.464, 27.253], [-23.07, 34.354, 27.253]]}, "work_of_adhesion_is_capped": "The calculated work to part is larger than the metal's own work of cohesion, so the work of adhesion is the latter. The work to part is the interface's, and a margin of under about 0.1 J/m² doesn't settle which would break first.", "run_times": ["search of a film's placings with PET-MAD (141 atoms): 105 s on 16 vCPUs (AMD EPYC).", "r²SCAN+rVV10 relaxation of a slab, 5 runs (42 to 141 atoms): 72 to 170 s each on 16 vCPUs (AMD EPYC, Intel Xeon)."]}